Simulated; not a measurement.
{"formula": "Sr2IrAl3", "space_group": "P6_3/mmc", "property": "plasma frequency and Fermi velocity", "method": {"name": "r²SCAN", "program": "The DFT code and BoltzTraP2 26.3.1", "known_error": "In our tests on 28 metals, its plasma frequencies missed the measured ones by 13% in the median and were mostly too high, most of all in the magnets Fe and FeSn, at 1.7 and 2.6 times the measured."}, "notes": ["BoltzTraP2 interpolated the bands from 80 irreducible k-points. The sums over the Fermi surface are at 300 K, without spin–orbit coupling. The plasma frequency is Drude's, unscreened. All electrons are taken to have one mean free path λ, which isn't calculated. Correlations that make electrons heavier are left out."], "structure": {"cell": {"a": 5.867, "c": 8.795}, "sites": [["Sr", "4f", "1/3", "2/3", 0.0509], ["Ir", "2a", 0, 0, 0], ["Al", "6h", 0.849, 0.698, 0.25]], "relaxed_in": "r²SCAN", "starting_structure": "a calculated one from the Alexandria database"}, "values": {"plasma_frequency_eV": 3.18, "rms_fermi_velocity_1e5_m_per_s": 4.06, "resistivity_times_mean_free_path_1e-16_ohm_m2": 20.9, "lowest_plasma_frequency_eV": 2.66, "highest_plasma_frequency_eV": 3.4, "resistivity_times_mean_free_path_along_best_axis_1e-16_ohm_m2": 18.1, "resistivity_times_mean_free_path_along_worst_axis_1e-16_ohm_m2": 30.2}, "ground_state": {"method": "r²SCAN", "program": "dft", "energy_above_hull_meV_per_atom": 68, "magnetic_order": "none"}, "notes_on_the_results": {"notes": ["The plasma frequency is 3.40 eV in the ab plane and 2.66 along c, with a root mean square of 3.18. On their own k-mesh, these sums have 0.51 states per eV and atom at the Fermi level.", "The resistivity times λ is 18.1 × 10⁻¹⁶ Ω m² in the ab plane and 30.2 along c, with a harmonic mean of 20.9."]}, "run_times": {"this_property": ["r²SCAN single point with band energies (12 atoms, 245 k-points, bands at 40 k-points): 14 s on 4 vCPUs (Intel Xeon).", "r²SCAN single point with band energies, 2 runs (12 atoms, 245 k-points): 3 s (bands at 80 k-points) and 17 s (bands at 320 k-points) on 16 vCPUs.", "BoltzTraP2, band interpolation and Boltzmann transport, 2 runs (12 atoms): 3 s (5 bands, 40 irreducible k-points) and 4 s (6 bands, 80 irreducible k-points) on 4 vCPUs (Intel Xeon).", "Together these used 6.7 vCPU-minutes."]}}